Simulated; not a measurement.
{"formula": "BaSrMg2F8", "space_group": "I-4", "property": "Seebeck coefficient against doping and temperature", "of": {"carriers": "electrons"}, "method": {"name": "Boltzmann equation at a constant relaxation time, on r²SCAN's bands with spin–orbit coupling", "program": "Our DFT code and BoltzTraP2 26.3.1", "known_error": "In our only tests with gaps over 1 eV in r²SCAN, on three oxides and TiCoSb, whose gaps reach 2.2 eV, it fell short of all 14 measured coefficients, typically by a third."}, "notes": ["BoltzTraP2 interpolated the bands from 79 k-points that symmetry leaves distinct, and misses further points near the edges by about 3 meV.", "Each mass is that of one parabolic band with as many electrons and the same conductivity or Seebeck coefficient.", "The values without an axis are for grains of all orientations side by side.", "While one sign of carrier conducts, the coefficient depends on how the relaxation time changes with energy, and not on its length. The second set of values has scattering in proportion to the density of states, which in doped crystals missed measurements by more, nearly always falling short, and sometimes had the wrong sign.", "The highest power factor is sought among the dopings of 10¹⁷ to 10²¹ per cm³ that give the coefficient the carriers' own sign, and leave the Fermi level within 0.5 eV of the gap.", "Doping only moves the Fermi level in the static crystal's bands, which is crude at 10²¹ per cm³. Phonon drag and polarons are left out, and whether the crystal can be so doped or so heated isn't calculated.", "The remaining notes are on the crystal's structure and ground state.", "The gap of a halide in r²SCAN is typically 25 to 35% too narrow, by our tests."], "caution": "Some of these results are doubtful; see the notes after them.", "structure": {"cell": {"a": 5.538, "c": 11.938}, "sites": [["Ba", "2a", 0, 0, 0], ["Sr", "2c", 0, 0.5, 0.25], ["Mg", "2b", 0, 0, 0.5], ["Mg", "2d", 0, 0.5, 0.75], ["F", "8g", 0.1442, 0.2478, 0.4137], ["F", "8g", 0.1668, 0.744, 0.8289]], "relaxed_in": "r²SCAN", "starting_structure": "a calculated one from the Alexandria database"}, "values": {"net_doping_per_cm3": [1e+18, 1e+19, 1e+20, 1e+21], "seebeck_coefficient_microvolt_per_K": {"300 K": [-413, -221, -73, null], "600 K": [-503, -307, -130, null], "900 K": [-556, -359, -173, null]}, "seebeck_coefficient_with_scattering_by_density_of_states_microvolt_per_K": {"300 K": [-364, -178, -49, null], "600 K": [-455, -261, -95, null], "900 K": [-507, -311, -132, null]}, "seebeck_coefficient_by_axis_microvolt_per_K": {"a": {"300 K": [-413, -221, -73, null], "600 K": [-503, -307, -130, null], "900 K": [-556, -359, -173, null]}, "c": {"300 K": [-412, -221, -73, null], "600 K": [-502, -306, -130, null], "900 K": [-555, -358, -173, null]}}, "conductivity_over_relaxation_time_1e18_per_ohm_m_s": {"300 K": [0.052, 0.52, 5.1, null], "600 K": [0.051, 0.51, 5.0, null], "900 K": [0.05, 0.5, 4.9, null]}, "conductivity_over_relaxation_time_by_axis_1e18_per_ohm_m_s": {"a": {"300 K": [0.053, 0.53, 5.1, null], "600 K": [0.052, 0.52, 5.1, null], "900 K": [0.051, 0.51, 5.0, null]}, "c": {"300 K": [0.051, 0.51, 4.9, null], "600 K": [0.05, 0.5, 4.9, null], "900 K": [0.049, 0.49, 4.8, null]}}, "fermi_level_above_the_conduction_band_bottom_eV": {"300 K": [-0.06, 0.01, 0.14, null], "600 K": [-0.17, -0.05, 0.13, null], "900 K": [-0.31, -0.12, 0.1, null]}, "conductivity_mass_in_electron_masses": {"300 K": [0.54, 0.54, 0.56, null], "600 K": [0.55, 0.55, 0.56, null], "900 K": [0.56, 0.56, 0.57, null]}, "seebeck_mass_in_electron_masses": {"300 K": [0.53, 0.53, 0.54, null], "600 K": [0.54, 0.54, 0.54, null], "900 K": [0.54, 0.54, 0.54, null]}, "highest_power_factor_over_relaxation_time_1e10_W_per_m_K2_s": {"300 K": 3.1, "600 K": 8.5, "900 K": 15}, "doping_at_that_power_factor_per_cm3": {"300 K": 4e+19, "600 K": 1e+20, "900 K": 2e+20}, "seebeck_coefficient_at_that_power_factor_microvolt_per_K": {"300 K": -129, "600 K": -130, "900 K": -136}, "gap_of_these_bands_eV": 7.5}, "ground_state": {"method": "r²SCAN", "program": "our DFT code", "energy_above_hull_meV_per_atom": 88, "magnetic_order": "none"}, "repeats": [{"of": "Boltzmann transport at a constant relaxation time", "report": ["Where the record gives no value, any figure that this repeat has for it isn't a value either.", "It rests on VASP's bands in r²SCAN, with spin–orbit coupling. Only the bands were repeated. Any amount by which they were moved apart is set by the first code's gaps, and is unchecked. The interpolation, the sums and what is assumed of the scattering are the same for both codes.", "The bands then have a gap of 7.49 eV.", "At the same dopings, the Seebeck coefficients in μV/K are −412, −221, −73 and none at 300 K; −502, −306, −130 and none at 600 K; −555, −358, −173 and none at 900 K.", "The doped conductivities over the relaxation time, in 10¹⁸/(Ω m s), are 0.052, 0.52, 5.1 and none at 300 K; 0.051, 0.51, 5.0 and none at 600 K; 0.05, 0.5, 4.9 and none at 900 K."], "run_times": {"this_calculation": ["BoltzTraP2, band interpolation and Boltzmann transport (12 atoms, 34 bands, 79 irreducible k-points): 12 s on 4 vCPUs (AMD EPYC).", "BoltzTraP2, band interpolation and search for valleys (12 atoms, 34 bands, 79 irreducible k-points): 4 s on 4 vCPUs (AMD EPYC)."]}}], "notes_on_the_results": {"notes": ["The bands have a gap of 7.50 eV, against a gap of 7.54 eV without spin–orbit coupling.", "Within 0.3 eV of their bottom, the conduction bands have minima at Γ (one valley).", "A null Seebeck coefficient at one doping is where the Fermi level would lie over 0.5 eV beyond the gap, which wasn't calculated."]}, "run_times": {"this_property": ["Our DFT code, r²SCAN+SOC single point with band energies, 3 runs (12 atoms, 4×4×4 k-mesh): from 18 s (bands at 21 k-points) to 31 s (bands at 60 k-points) on 16 vCPUs (Intel Xeon), summing to 68 s.", "BoltzTraP2, band interpolation and Boltzmann transport (12 atoms, 34 bands, 79 irreducible k-points): 16 s on 4 vCPUs (AMD EPYC).", "BoltzTraP2, band interpolation and search for valleys (12 atoms, 34 bands, 79 irreducible k-points): 4 s on 4 vCPUs (AMD EPYC).", "Together these used 19 vCPU-minutes."]}}